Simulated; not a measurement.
{"formula": "Rb2IrAgH6", "space_group": "P-3m1", "property": "effective masses", "method": {"name": "r²SCAN without spin–orbit coupling or phonons, as the bare bands' conductivity masses, averaged over each edge's carriers at 300 K", "program": "The DFT code and BoltzTraP2 26.3.1"}, "notes": ["A carrier's mass is the harmonic mean over directions.", "The distance to the next band is the least at one k-point, among the states within 0.1 eV of the edge.", "Spin–orbit coupling on its heavy atoms can change the masses markedly.", "Spin–orbit coupling splits a degenerate valence top, and can make the holes' density-of-states mass lighter.", "Values are capped at 50 mₑ. A heavier mass is only rough, and the interpolation's noise can make it far too light.", "The remaining notes are on the crystal's structure and ground state.", "The gap in r²SCAN is typically 20 to 30% too narrow, by our tests.", "With spin–orbit coupling a gap in r²SCAN is usually too narrow, so it needn't be nearer the real one than the gap without."], "caution": "Some of these results are doubtful; see the notes after them.", "structure": {"cell": {"a": 5.96, "c": 5.358}, "sites": [["Rb", "2d", "1/3", "2/3", 0.2339], ["Ir", "1a", 0, 0, 0], ["Ag", "1b", 0, 0, 0.5], ["H", "6i", 0.1361, 0.8639, 0.8279]], "relaxed_in": "r²SCAN", "starting_structure": "a calculated one from the Alexandria database"}, "values": {"electron_mass_mₑ": 0.85, "electron_masses_by_direction_mₑ": {"in the ab plane": 1.1, "along c": 0.62}, "electron_density_of_states_mass_mₑ": 1.9, "effective_density_of_conduction_states_at_300_K_per_cm3": 6.6e+19, "conduction_bottom_at": "L", "distance_to_the_next_conduction_band_eV": 0.57, "hole_mass_mₑ": 12, "hole_masses_by_direction_mₑ": {"in the ab plane": "over 50", "along c": 4.6}, "hole_density_of_states_mass_mₑ": 29, "effective_density_of_valence_states_at_300_K_per_cm3": 3.8e+21, "valence_top_at": "Γ", "distance_to_the_next_valence_band_eV": 0.0}, "ground_state": {"method": "r²SCAN", "program": "dft", "energy_above_hull_meV_per_atom": 14, "magnetic_order": "none"}, "notes_on_the_results": {"notes": ["Holes, whose edge lies at Γ: 68 mₑ in the ab plane and 4.56 along c, with a harmonic mean of 12.1. Their density-of-states mass, with all bands and valleys, is 28.5 mₑ. Two bands meet at the edge, to within 5 meV.", "HSE06 puts the valence top at L, so the holes' masses may differ from these."], "on_the_method": {"known_error": "We have no test on bands as narrow as its holes', whose masses depend strongly on the functional, and whose real carriers often hop as small polarons."}}, "run_times": {"this_property": ["r²SCAN single point with band energies (10 atoms, 80 k-points, bands at 51 k-points): 10 s on 4 vCPUs (AMD EPYC).", "r²SCAN single point with band energies, 4 runs (10 atoms, 80 k-points): from 6 s (bands at 243 k-points) to 9 s (bands at 320 k-points) on 16 vCPUs (AMD EPYC), summing to 29 s.", "BoltzTraP2, band interpolation and Boltzmann transport (10 atoms, 6 bands, 412 irreducible k-points): 6 s on 4 vCPUs (Intel Xeon).", "Together these used 8.8 vCPU-minutes."]}}